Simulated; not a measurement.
{"material": "amorphous Al₀.₈Ta₀.₂O₁.₇ on Ga₂AsP", "family": "amorphous insulators on silicon, germanium and other cubic channels", "design": {"channel": "Ga2AsP", "host": "Al", "guest": "Ta", "share": 0.2, "nitrogen": 0}, "what": "one periodic stack of amorphous Al₀.₈Ta₀.₂O₁.₇ and Ga₂AsP(001), with two interfaces", "formula": "Al40Ga48Ta10As20O97P20", "method": "A stack is periodic, with two abrupt interfaces on Ga₂AsP(001), and has no native oxide, interlayer, hydrogen or fixed charge. Both of the channel's faces end in Ga. The insulator has just enough extra anions to take the electrons of the faces' cut bonds. The channel is an unstrained, ordered cell of eight atoms, and not a random alloy. The insulator was melted and quenched between the faces by the learned potential PET-MAD, with every mass set to 25 u, under restraints that keep the channel whole, its back bonds free of anions, the anions apart and the film unpolarised. Then r²SCAN relaxed it for up to about eight steps at one k-point, with the channel's inner planes held, and lined up the two sides by the potentials at their atoms. The insulator's edges are medians over 6 cells of the glass alone, which PET-MAD quenched and r²SCAN relaxed. They are from PBE0 with 1/ε∞ of exact exchange, in one snapshot of PET-MAD's zero-point and 300 K vibrations. The channel's edges are HSE06's at r²SCAN's lattice, with the valence edge raised as spin–orbit coupling raises r²SCAN's. The code is our DFT code, but for the channel's lattice and spin–orbit shift and the glass's ε∞, which are VASP's.", "check_against_measurements": {"summary": "This method failed its check, against internal photoemission from one group on 12 channels and photoemission from seven groups on silicon. Between channels, a change in the insulator's conduction edge over the channel's valence edge was 0.68 eV off (root mean square), where 0.5 was allowed and predicting no change gives 0.70. A change of insulator was 0.69 eV off for electrons, against 0.64, and 0.87 for holes, against 0.92. Without silica, both were about twice as far off as predicting no change. Against internal photoemission, the conduction edges of insulators other than silica lay 0.5 eV too low on silicon, on average, and 0.5 eV too high on germanium. Barriers for holes were 0.7 eV too high on average, and Al₂O₃'s and HfO₂'s on silicon 0.9 to 2.3 eV too high. Nine of the alloy channels weren't compared, SiGe among them. The channel's gap, which the barrier for electrons subtracts, is unchecked, as are the density, the permittivity and the bonds.", "properties": {}}, "caveats": ["The potential feels no long-range field, and it sets where the ions near the interface end up, and so the interface's dipole. Melting eight pairs again in r²SCAN moved their mean barriers by up to 0.7 eV, and the standard errors leave that out.", "A stack has a gap if r²SCAN gives it over 0.3 eV at its one k-point. The others are averaged in, and the mean is unsound if they are the majority.", "By our own rule, a cell is partly crystallised if its cations' strongest Bragg peak is over half a perfect crystal's. Glassy ones have 0.15 to 0.4 of it, and some lie between.", "The hybrid's gaps of these glasses can miss those of real films by about 2 eV either way. Silica's is 9.9 eV against a measured 8.9 (Afanas'ev and Stesmans, 2000)."], "this_stack": {"electron_barrier_ev": 1.043, "hole_barrier_ev": 4.244, "r2scan_gap_at_one_k_point_ev": 2.061}, "mean_of_all_stacks": {"electron_barrier_ev": 1.848, "hole_barrier_ev": 3.433, "percent_with_a_gap": 100.0}, "partly_crystallised": false, "strongest_bragg_peak_of_the_cations": 0.266, "mean_atom_of_the_channel_faces": {"bonds_to_insulator_anions": 2.0, "bonds_to_insulator_cations": 0.125, "bonds_along_the_face": 0.0, "share_with_under_four_bonds": 0.0}, "largest_force_left_ev_angstrom": 0.41, "quench_ps": 14.4, "structure_from_learned_potential": {"lattice_angstrom": [[11.115, 0.0, 0.0], [0.0, 11.115, 0.0], [0.0, 0.0, 30.808]], "sites_fractional": [["Ga", 0.032, 0.0154, 0.4553], ["Ga", 0.2371, 0.2784, 0.4534], ["Ga", 0.012, 0.4999, 0.4477], ["Ga", 0.2723, 0.7777, 0.4458], ["Ga", 0.4936, 0.0011, 0.4401], ["Ga", 0.7179, 0.2205, 0.4427], ["Ga", 0.487, 0.489, 0.4521], ["Ga", 0.7142, 0.7381, 0.4481], ["P", 0.1245, 0.3802, 0.4015], ["As", 0.361, 0.1386, 0.4054], ["P", 0.1235, 0.8777, 0.4062], ["As", 0.3713, 0.6215, 0.4052], ["P", 0.62, 0.3758, 0.4061], ["As", 0.8836, 0.1211, 0.4079], ["P", 0.6244, 0.8761, 0.4011], ["As", 0.8743, 0.6317, 0.4093], ["Ga", 0.0025, 0.2492, 0.3603], ["Ga", 0.2455, 0.0035, 0.3609], ["Ga", 0.0032, 0.7511, 0.3616], ["Ga", 0.2466, 0.5023, 0.3588], ["Ga", 0.5002, 0.2491, 0.3608], ["Ga", 0.7515, 0.0012, 0.3603], ["Ga", 0.5026, 0.746, 0.3599], ["Ga", 0.748, 0.5015, 0.3625], ["P", 0.125, 0.125, 0.3157], ["As", 0.375, 0.375, 0.3157], ["P", 0.125, 0.625, 0.3157], ["As", 0.375, 0.875, 0.3157], ["P", 0.625, 0.125, 0.3157], ["As", 0.875, 0.375, 0.3157], ["P", 0.625, 0.625, 0.3157], ["As", 0.875, 0.875, 0.3157], ["Ga", 0.0044, 0.0, 0.2706], ["Ga", 0.2456, 0.25, 0.2706], ["Ga", 0.0044, 0.5, 0.2706], ["Ga", 0.2456, 0.75, 0.2706], ["Ga", 0.5044, 0.0, 0.2706], ["Ga", 0.7456, 0.25, 0.2706], ["Ga", 0.5044, 0.5, 0.2706], ["Ga", 0.7456, 0.75, 0.2706], ["P", 0.125, 0.375, 0.2255], ["As", 0.375, 0.125, 0.2255], ["P", 0.125, 0.875, 0.2255], ["As", 0.375, 0.625, 0.2255], ["P", 0.625, 0.375, 0.2255], ["As", 0.875, 0.125, 0.2255], ["P", 0.625, 0.875, 0.2255], ["As", 0.875, 0.625, 0.2255], ["Ga", 0.0044, 0.25, 0.1804], ["Ga", 0.2456, 0.0, 0.1804], ["Ga", 0.0044, 0.75, 0.1804], ["Ga", 0.2456, 0.5, 0.1804], ["Ga", 0.5044, 0.25, 0.1804], ["Ga", 0.7456, 0.0, 0.1804], ["Ga", 0.5044, 0.75, 0.1804], ["Ga", 0.7456, 0.5, 0.1804], ["P", 0.125, 0.125, 0.1353], ["As", 0.375, 0.375, 0.1353], ["P", 0.125, 0.625, 0.1353], ["As", 0.375, 0.875, 0.1353], ["P", 0.625, 0.125, 0.1353], ["As", 0.875, 0.375, 0.1353], ["P", 0.625, 0.625, 0.1353], ["As", 0.875, 0.875, 0.1353], ["Ga", 0.0013, 0.0025, 0.0891], ["Ga", 0.2466, 0.2481, 0.0906], ["Ga", 0.0044, 0.5063, 0.0907], ["Ga", 0.2451, 0.75, 0.0879], ["Ga", 0.4996, 0.0079, 0.0891], ["Ga", 0.7352, 0.254, 0.0897], ["Ga", 0.5068, 0.5048, 0.0875], ["Ga", 0.745, 0.7493, 0.087], ["P", 0.1286, 0.3798, 0.0502], ["As", 0.3772, 0.1364, 0.042], ["P", 0.1289, 0.8842, 0.042], ["As", 0.3763, 0.6312, 0.0403], ["P", 0.6246, 0.3792, 0.0421], ["As", 0.8639, 0.1274, 0.0469], ["P", 0.6129, 0.8807, 0.0434], ["As", 0.8797, 0.6213, 0.0411], ["Ga", 0.9946, 0.2651, 0.009], ["Ga", 0.2513, 0.012, 0.9963], ["Ga", 0.9935, 0.7715, 0.9998], ["Ga", 0.2667, 0.4723, 0.0025], ["Ga", 0.4844, 0.2817, 0.9927], ["Ga", 0.7497, 0.992, 0.001], ["Ga", 0.4739, 0.7864, 0.9938], ["Ga", 0.7836, 0.4586, 0.9957], ["O", 0.2494, 0.7519, 0.505], ["O", 0.5878, 0.1188, 0.7342], ["O", 0.3046, 0.9201, 0.8604], ["O", 0.5547, 0.7573, 0.9451], ["O", 0.1843, 0.5252, 0.9532], ["Al", 0.4977, 0.5394, 0.8531], ["O", 0.9702, 0.6547, 0.727], ["O", 0.944, 0.9027, 0.684], ["O", 0.3639, 0.7914, 0.6519], ["O", 0.7309, 0.2475, 0.5053], ["O", 0.5029, 0.4914, 0.5196], ["Al", 0.188, 0.1616, 0.5285], ["O", 0.6094, 0.7825, 0.6642], ["Al", 0.9713, 0.7903, 0.6431], ["O", 0.7982, 0.5109, 0.7311], ["O", 0.5291, 0.5597, 0.6788], ["Al", 0.8809, 0.3382, 0.6107], ["O", 0.507, 0.7711, 0.543], ["O", 0.1427, 0.3041, 0.5076], ["Al", 0.6843, 0.4407, 0.7774], ["O", 0.1774, 0.3042, 0.63], ["O", 0.7313, 0.0088, 0.6601], ["O", 0.9691, 0.891, 0.5969], ["Al", 0.2862, 0.3359, 0.7275], ["Al", 0.6648, 0.6636, 0.9288], ["O", 0.8771, 0.9337, 0.8539], ["Ta", 0.4554, 0.7048, 0.6925], ["O", 0.6081, 0.1058, 0.4646], ["O", 0.8971, 0.3561, 0.976], ["O", 0.0921, 0.0311, 0.8181], ["O", 0.3428, 0.4166, 0.7738], ["O", 0.7423, 0.0051, 0.9374], ["O", 0.964, 0.3766, 0.5616], ["Al", 0.7834, 0.9087, 0.8084], ["O", 0.8524, 0.6693, 0.6487], ["Al", 0.152, 0.9331, 0.5854], ["Ta", 0.8239, 0.3846, 0.5222], ["Al", 0.3173, 0.5765, 0.7799], ["O", 0.5138, 0.9568, 0.6107], ["O", 0.8741, 0.1836, 0.6191], ["O", 0.1236, 0.5139, 0.8655], ["Al", 0.3781, 0.8614, 0.5223], ["Al", 0.7294, 0.1632, 0.7491], ["O", 0.9723, 0.7444, 0.5265], ["O", 0.3735, 0.3672, 0.4737], ["O", 0.2504, 0.055, 0.9351], ["O", 0.9443, 0.4129, 0.6577], ["O", 0.3929, 0.886, 0.4652], ["Al", 0.6079, 0.3012, 0.6028], ["Al", 0.1801, 0.6571, 0.6173], ["O", 0.3088, 0.9469, 0.7676], ["Ta", 0.8848, 0.0754, 0.6649], ["O", 0.3709, 0.4756, 0.8768], ["O", 0.3083, 0.6436, 0.7254], ["Al", 0.8455, 0.635, 0.7695], ["Al", 0.121, 0.1428, 0.9307], ["O", 0.7691, 0.0595, 0.791], ["O", 0.0974, 0.5472, 0.4966], ["O", 0.492, 0.0212, 0.8956], ["Al", 0.395, 0.3609, 0.5319], ["O", 0.1676, 0.776, 0.5808], ["O", 0.6281, 0.3163, 0.6573], ["O", 0.5693, 0.1796, 0.569], ["O", 0.433, 0.6512, 0.8128], ["O", 0.0088, 0.0349, 0.9099], ["Al", 0.0674, 0.3123, 0.6748], ["O", 0.9115, 0.2, 0.8501], ["Ta", 0.1979, 0.9047, 0.8139], ["Al", 0.4227, 0.0882, 0.5708], ["O", 0.8629, 0.876, 0.9833], ["Ta", 0.2229, 0.4354, 0.9049], ["Al", 0.1152, 0.4381, 0.5407], ["Al", 0.4733, 0.3314, 0.7905], ["Al", 0.6227, 0.0971, 0.9192], ["Al", 0.5394, 0.4037, 0.6893], ["O", 0.7452, 0.3631, 0.5831], ["O", 0.1221, 0.0969, 0.5754], ["O", 0.9384, 0.9703, 0.502], ["Al", 0.3569, 0.9543, 0.6425], ["O", 0.7287, 0.9957, 0.5433], ["O", 0.7556, 0.5332, 0.5174], ["O", 0.7425, 0.2888, 0.7861], ["O", 0.0981, 0.7011, 0.6641], ["O", 0.3614, 0.8888, 0.9674], ["O", 0.1941, 0.9657, 0.6402], ["Al", 0.528, 0.7919, 0.7993], ["O", 0.381, 0.3686, 0.6808], ["O", 0.4531, 0.179, 0.8056], ["O", 0.3468, 0.1192, 0.623], ["O", 0.8412, 0.8129, 0.766], ["O", 0.7904, 0.7482, 0.8998], ["O", 0.5054, 0.9959, 0.5292], ["O", 0.514, 0.9566, 0.8017], ["Al", 0.6037, 0.901, 0.5641], ["Al", 0.7041, 0.7058, 0.6268], ["Al", 0.7494, 0.6698, 0.8479], ["O", 0.5177, 0.7698, 0.7433], ["O", 0.7349, 0.7719, 0.5074], ["O", 0.5911, 0.6325, 0.465], ["Al", 0.5174, 0.0709, 0.8418], ["O", 0.3026, 0.9572, 0.5598], ["O", 0.9087, 0.3841, 0.4709], ["Al", 0.5912, 0.9431, 0.6614], ["O", 0.4536, 0.9799, 0.691], ["O", 0.1614, 0.2778, 0.904], ["O", 0.0592, 0.1523, 0.6692], ["O", 0.1418, 0.378, 0.7162], ["O", 0.2703, 0.4252, 0.5604], ["Al", 0.6366, 0.1097, 0.5222], ["O", 0.6728, 0.8031, 0.8244], ["O", 0.4652, 0.3729, 0.5914], ["O", 0.1588, 0.5977, 0.7818], ["O", 0.848, 0.1674, 0.7119], ["O", 0.6205, 0.611, 0.8759], ["O", 0.7317, 0.8192, 0.5888], ["O", 0.5783, 0.1989, 0.9558], ["O", 0.121, 0.7729, 0.8381], ["O", 0.0972, 0.1534, 0.9853], ["O", 0.164, 0.0952, 0.4771], ["Ta", 0.8904, 0.8857, 0.9204], ["Ta", 0.8641, 0.8651, 0.5409], ["Al", 0.1181, 0.6831, 0.5326], ["O", 0.5637, 0.421, 0.8229], ["Al", 0.9668, 0.8288, 0.7338], ["O", 0.7164, 0.5402, 0.953], ["Al", 0.3561, 0.9544, 0.9144], ["O", 0.104, 0.5691, 0.5772], ["O", 0.564, 0.3811, 0.7442], ["O", 0.651, 0.1428, 0.8627], ["O", 0.9117, 0.6364, 0.8232], ["O", 0.3618, 0.3729, 0.9679], ["Al", 0.772, 0.1893, 0.8306], ["Al", 0.8929, 0.5494, 0.6876], ["Ta", 0.6064, 0.6255, 0.5314], ["Al", 0.1832, 0.1294, 0.6297], ["Ta", 0.4316, 0.0588, 0.7492], ["Al", 0.1448, 0.679, 0.729], ["O", 0.2959, 0.5622, 0.6344], ["O", 0.1141, 0.8265, 0.7508], ["O", 0.6388, 0.6023, 0.5909], ["O", 0.3449, 0.2007, 0.5376], ["Al", 0.9769, 0.0633, 0.8551], ["O", 0.7114, 0.5888, 0.7973], ["O", 0.0163, 0.7892, 0.9372], ["Al", 0.0712, 0.6257, 0.8313], ["Ta", 0.3191, 0.4039, 0.6218], ["O", 0.3305, 0.1856, 0.7332]]}, "structure_after_r2scan": {"lattice_angstrom": [[11.115, 0.0, 0.0], [0.0, 11.115, 0.0], [0.0, 0.0, 30.808]], "sites_fractional": [["Ga", 0.0319, 0.0077, 0.4571], ["Ga", 0.2514, 0.2933, 0.4528], ["Ga", 0.0138, 0.4988, 0.4494], ["Ga", 0.2708, 0.781, 0.4526], ["Ga", 0.4927, 0.9957, 0.443], ["Ga", 0.7166, 0.2159, 0.4452], ["Ga", 0.4927, 0.4935, 0.4506], ["Ga", 0.7138, 0.7319, 0.45], ["P", 0.1276, 0.384, 0.4019], ["As", 0.3603, 0.1358, 0.4085], ["P", 0.1251, 0.8733, 0.4079], ["As", 0.3681, 0.6268, 0.4079], ["P", 0.6218, 0.372, 0.407], ["As", 0.8848, 0.1203, 0.41], ["P", 0.6241, 0.8733, 0.4032], ["As", 0.8744, 0.6287, 0.4106], ["Ga", 0.003, 0.249, 0.3611], ["Ga", 0.2437, 0.0021, 0.3616], ["Ga", 0.0032, 0.7492, 0.3619], ["Ga", 0.2484, 0.5059, 0.3588], ["Ga", 0.4989, 0.247, 0.3612], ["Ga", 0.7515, 0.0007, 0.3612], ["Ga", 0.5017, 0.7461, 0.3604], ["Ga", 0.7483, 0.4999, 0.3624], ["P", 0.125, 0.125, 0.3157], ["As", 0.375, 0.375, 0.3157], ["P", 0.125, 0.625, 0.3157], ["As", 0.375, 0.875, 0.3157], ["P", 0.625, 0.125, 0.3157], ["As", 0.875, 0.375, 0.3157], ["P", 0.625, 0.625, 0.3157], ["As", 0.875, 0.875, 0.3157], ["Ga", 0.0044, 0.0, 0.2706], ["Ga", 0.2456, 0.25, 0.2706], ["Ga", 0.0044, 0.5, 0.2706], ["Ga", 0.2456, 0.75, 0.2706], ["Ga", 0.5044, 0.0, 0.2706], ["Ga", 0.7456, 0.25, 0.2706], ["Ga", 0.5044, 0.5, 0.2706], ["Ga", 0.7456, 0.75, 0.2706], ["P", 0.125, 0.375, 0.2255], ["As", 0.375, 0.125, 0.2255], ["P", 0.125, 0.875, 0.2255], ["As", 0.375, 0.625, 0.2255], ["P", 0.625, 0.375, 0.2255], ["As", 0.875, 0.125, 0.2255], ["P", 0.625, 0.875, 0.2255], ["As", 0.875, 0.625, 0.2255], ["Ga", 0.0044, 0.25, 0.1804], ["Ga", 0.2456, 0.0, 0.1804], ["Ga", 0.0044, 0.75, 0.1804], ["Ga", 0.2456, 0.5, 0.1804], ["Ga", 0.5044, 0.25, 0.1804], ["Ga", 0.7456, 0.0, 0.1804], ["Ga", 0.5044, 0.75, 0.1804], ["Ga", 0.7456, 0.5, 0.1804], ["P", 0.125, 0.125, 0.1353], ["As", 0.375, 0.375, 0.1353], ["P", 0.125, 0.625, 0.1353], ["As", 0.375, 0.875, 0.1353], ["P", 0.625, 0.125, 0.1353], ["As", 0.875, 0.375, 0.1353], ["P", 0.625, 0.625, 0.1353], ["As", 0.875, 0.875, 0.1353], ["Ga", 0.0038, 0.0003, 0.0891], ["Ga", 0.2486, 0.2442, 0.0906], ["Ga", 0.0078, 0.5028, 0.0911], ["Ga", 0.2489, 0.745, 0.0881], ["Ga", 0.5027, 0.004, 0.0892], ["Ga", 0.7388, 0.2487, 0.0904], ["Ga", 0.5085, 0.5013, 0.0879], ["Ga", 0.7475, 0.7462, 0.0878], ["P", 0.1297, 0.3745, 0.0501], ["As", 0.3781, 0.1288, 0.042], ["P", 0.1313, 0.8776, 0.0432], ["As", 0.3799, 0.6242, 0.0399], ["P", 0.6248, 0.3704, 0.0438], ["As", 0.8654, 0.1223, 0.0465], ["P", 0.6173, 0.8747, 0.044], ["As", 0.8803, 0.6162, 0.0428], ["Ga", 0.9953, 0.2604, 0.0083], ["Ga", 0.2599, 0.9938, 0.9974], ["Ga", 0.9957, 0.7638, 0.0024], ["Ga", 0.2719, 0.4619, 0.0032], ["Ga", 0.4906, 0.2683, 0.9934], ["Ga", 0.7529, 0.9848, 0.001], ["Ga", 0.4854, 0.7751, 0.9942], ["Ga", 0.7826, 0.4528, 0.9996], ["O", 0.2461, 0.7568, 0.5138], ["O", 0.6021, 0.0451, 0.7209], ["O", 0.3088, 0.8889, 0.8625], ["O", 0.559, 0.7528, 0.9431], ["O", 0.191, 0.5077, 0.9529], ["Al", 0.5127, 0.5063, 0.8537], ["O", 0.9788, 0.6269, 0.7303], ["O", 0.9656, 0.8717, 0.6839], ["O", 0.3556, 0.7443, 0.6447], ["O", 0.7368, 0.2413, 0.508], ["O", 0.5106, 0.4886, 0.5285], ["Al", 0.1997, 0.154, 0.5282], ["O", 0.6145, 0.7726, 0.666], ["Al", 0.008, 0.7708, 0.64], ["O", 0.8052, 0.4889, 0.731], ["O", 0.5358, 0.5429, 0.6831], ["Al", 0.8995, 0.3239, 0.6112], ["O", 0.5155, 0.7652, 0.5495], ["O", 0.1557, 0.296, 0.5058], ["Al", 0.699, 0.4113, 0.7745], ["O", 0.1675, 0.2919, 0.6337], ["O", 0.7448, 0.9813, 0.6534], ["O", 0.9674, 0.9127, 0.603], ["Al", 0.2929, 0.3018, 0.7301], ["Al", 0.6658, 0.651, 0.9292], ["O", 0.8799, 0.9129, 0.8542], ["Ta", 0.467, 0.6894, 0.6922], ["O", 0.6068, 0.1005, 0.4687], ["O", 0.8955, 0.3547, 0.9772], ["O", 0.1004, 0.004, 0.8227], ["O", 0.353, 0.3851, 0.7757], ["O", 0.7449, 0.9882, 0.9372], ["O", 0.9791, 0.375, 0.5631], ["Al", 0.7896, 0.879, 0.8085], ["O", 0.8697, 0.6548, 0.6495], ["Al", 0.1507, 0.9304, 0.5916], ["Ta", 0.8331, 0.3776, 0.524], ["Al", 0.3304, 0.5471, 0.7803], ["O", 0.5181, 0.9553, 0.6184], ["O", 0.8908, 0.1696, 0.618], ["O", 0.137, 0.4868, 0.8665], ["Al", 0.3885, 0.8578, 0.5292], ["Al", 0.7338, 0.117, 0.7426], ["O", 0.9757, 0.7362, 0.5397], ["O", 0.3842, 0.3768, 0.477], ["O", 0.2496, 0.0319, 0.9361], ["O", 0.9506, 0.3941, 0.6611], ["O", 0.396, 0.8825, 0.4722], ["Al", 0.6233, 0.2958, 0.6049], ["Al", 0.2183, 0.6444, 0.625], ["O", 0.3103, 0.9183, 0.7706], ["Ta", 0.9005, 0.0398, 0.6567], ["O", 0.3859, 0.4475, 0.8786], ["O", 0.3227, 0.6268, 0.7282], ["Al", 0.8542, 0.6084, 0.7709], ["Al", 0.1234, 0.124, 0.9321], ["O", 0.762, 0.0259, 0.7897], ["O", 0.0988, 0.5431, 0.4998], ["O", 0.4928, 0.0078, 0.8947], ["Al", 0.4082, 0.3546, 0.5346], ["O", 0.1361, 0.7725, 0.6006], ["O", 0.6393, 0.3002, 0.66], ["O", 0.583, 0.1716, 0.5731], ["O", 0.4464, 0.6193, 0.8139], ["O", 0.0076, 0.0194, 0.9111], ["Al", 0.067, 0.2883, 0.6799], ["O", 0.9128, 0.1757, 0.8453], ["Ta", 0.1978, 0.8728, 0.8174], ["Al", 0.4359, 0.0949, 0.5768], ["O", 0.8663, 0.8669, 0.9847], ["Ta", 0.2369, 0.4119, 0.907], ["Al", 0.1302, 0.4305, 0.5422], ["Al", 0.4877, 0.3043, 0.7901], ["Al", 0.6257, 0.0811, 0.9185], ["Al", 0.5438, 0.3847, 0.6902], ["O", 0.7616, 0.3545, 0.586], ["O", 0.142, 0.0895, 0.5774], ["O", 0.9319, 0.953, 0.5011], ["Al", 0.3614, 0.9077, 0.6365], ["O", 0.7299, 0.9895, 0.5475], ["O", 0.7618, 0.5246, 0.5204], ["O", 0.7439, 0.2505, 0.7787], ["O", 0.1187, 0.6679, 0.6715], ["O", 0.3705, 0.8777, 0.9697], ["O", 0.2135, 0.966, 0.6449], ["Al", 0.5376, 0.7592, 0.8007], ["O", 0.3904, 0.3386, 0.6853], ["O", 0.4787, 0.1462, 0.7991], ["O", 0.3522, 0.1539, 0.6231], ["O", 0.85, 0.7848, 0.7668], ["O", 0.7967, 0.7258, 0.9012], ["O", 0.5046, 0.9895, 0.5371], ["O", 0.518, 0.9237, 0.8022], ["Al", 0.6082, 0.8976, 0.5713], ["Al", 0.7199, 0.6982, 0.6299], ["Al", 0.7605, 0.6396, 0.8495], ["O", 0.5304, 0.7402, 0.745], ["O", 0.7415, 0.7638, 0.5092], ["O", 0.5925, 0.6262, 0.4701], ["Al", 0.5293, 0.043, 0.8402], ["O", 0.3157, 0.9236, 0.5757], ["O", 0.9181, 0.3778, 0.4733], ["Al", 0.5976, 0.9436, 0.671], ["O", 0.4358, 0.9216, 0.6927], ["O", 0.1722, 0.2558, 0.9051], ["O", 0.0662, 0.1303, 0.6717], ["O", 0.147, 0.343, 0.7223], ["O", 0.2769, 0.3942, 0.5643], ["Al", 0.6418, 0.1036, 0.525], ["O", 0.682, 0.772, 0.8255], ["O", 0.479, 0.3603, 0.5941], ["O", 0.1727, 0.572, 0.7838], ["O", 0.8587, 0.1133, 0.7096], ["O", 0.6314, 0.5826, 0.8778], ["O", 0.7369, 0.8091, 0.5907], ["O", 0.5831, 0.1782, 0.9576], ["O", 0.1208, 0.7447, 0.8429], ["O", 0.0957, 0.1459, 0.9857], ["O", 0.1641, 0.0595, 0.4857], ["Ta", 0.8918, 0.8683, 0.9214], ["Ta", 0.8619, 0.8586, 0.5429], ["Al", 0.1203, 0.6736, 0.5366], ["O", 0.5787, 0.3867, 0.8242], ["Al", 0.9763, 0.8001, 0.7337], ["O", 0.6988, 0.5359, 0.9614], ["Al", 0.3609, 0.9357, 0.9154], ["O", 0.1461, 0.567, 0.5782], ["O", 0.5713, 0.3605, 0.7445], ["O", 0.6584, 0.12, 0.8618], ["O", 0.9209, 0.6078, 0.8249], ["O", 0.3662, 0.3594, 0.9687], ["Al", 0.7738, 0.1601, 0.8254], ["Al", 0.9038, 0.5329, 0.688], ["Ta", 0.6139, 0.6176, 0.5367], ["Al", 0.1933, 0.1239, 0.6331], ["Ta", 0.4305, 0.0158, 0.7484], ["Al", 0.1567, 0.6521, 0.7307], ["O", 0.3029, 0.5167, 0.6405], ["O", 0.1199, 0.7969, 0.7557], ["O", 0.6517, 0.5915, 0.5961], ["O", 0.3597, 0.189, 0.5366], ["Al", 0.9787, 0.0424, 0.8559], ["O", 0.7233, 0.5548, 0.7994], ["O", 0.0183, 0.7757, 0.94], ["Al", 0.0806, 0.5957, 0.8325], ["Ta", 0.327, 0.3601, 0.6245], ["O", 0.3386, 0.1485, 0.7336]]}, "definitions": "The barrier for holes is the channel's valence edge less the insulator's, and that for electrons is the insulator's conduction edge less the channel's. By our own rule, the glass's valence edge passes over one filled level for every 20 anions, which in oxides usually puts it 0.2 to 0.7 eV under the highest, and with nitrogen can put it further. Its conduction edge passes over up to as many empty levels that are spread over fewer than ten atoms.", "run_times": ["r²SCAN and HSE06 on the channel's crystal in our DFT code (8 atoms): 49 s on 16 vCPUs (AMD EPYC).", "melt, quench and vibrations of the glass with PET-MAD, 6 runs (119 atoms): 1,177 to 2,408 s each on 4 vCPUs (AMD EPYC, Intel Xeon).", "r²SCAN relaxation of the glass in our DFT code, 6 runs (119 atoms): 113 to 443 s each on 16 vCPUs (AMD EPYC, Intel Xeon).", "levels of the glass in our DFT code, once with HSE06 and twice with dielectric-dependent PBE0, 6 runs (119 atoms): 193 to 352 s each on 16 vCPUs (AMD EPYC, Intel Xeon).", "melt and quench of the insulator on the channel with PET-MAD, 10 runs (235 atoms): 700 to 1,373 s each on 16 vCPUs (AMD EPYC, Intel Xeon).", "r²SCAN relaxation of the stack in our DFT code, 10 runs (235 atoms): 227 to 734 s each on 16 vCPUs (Intel Xeon)."]}